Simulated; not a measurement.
{"formula": "Mn3GaC", "space_group": "Pm-3m", "property": "Bader charges", "method": {"name": "r²SCAN, with Bader's analysis of the density", "program": "our DFT code", "known_error": "In our tests on over 100 crystals, our DFT code's and VASP's mean charges of an element differed by 0.01 e in the median, and by about 0.3 e at most, in perchlorates, where our DFT code's match a calculation with all the electrons."}, "notes": ["Sites are numbered by element in the order of the structure's list, and are given only where an element's atoms differ by 0.05 e or more.", "A range is over the atoms of one site, which the magnetic order or its distortion makes unlike.", "A Bader charge is not an oxidation state: in a salt it's usually smaller, and in an alloy it also counts how the atoms share the space.", "Our own script averages the atoms' charges, and gives any maximum of the density on a bond between two like atoms of a non-metal or metalloid to those atoms.", "Electrons between the atoms, as in an electride, count as an atom's unless the density has a maximum there.", "The remaining notes are on the crystal's structure and ground state.", "A non-collinear magnetic order, of which none was calculated, may be lower.", "r²SCAN can give a metal moments that are too large, or that the real one lacks, and can choose the wrong order.", "r²SCAN's large moments on Mn made several metals' volumes over 5% too large in our tests."], "caution": "The crystal's structure or ground state is in some doubt; see the notes after the results.", "structure": {"cell": {"a": 3.978}, "sites": [["Mn", "3c", 0, 0.5, 0.5], ["Ga", "1a", 0, 0, 0], ["C", "1b", 0.5, 0.5, 0.5]], "relaxed_in": "r²SCAN", "starting_structure": "a measured one from the Crystallography Open Database"}, "values": {"mean_charges_e": {"Mn": 0.72, "Ga": -0.47, "C": -1.7}, "charges_of_unlike_sites_e": {"Mn": {"from": 0.68, "to": 0.74}}, "mean_basin_volumes_Å3": {"Mn": 11.5, "Ga": 18.1, "C": 10.4}}, "ground_state": {"method": "r²SCAN", "program": "our DFT code", "energy_above_hull_meV_per_atom": 0, "magnetic_order": "antiferromagnetic"}, "notes_on_the_results": {"notes": ["The remaining notes are on the crystal's structure and ground state.", "Its volume ends 6% larger than in the measured structure from which it began, which is beyond the usual error.", "In its magnetic order, a distortion strains the crystal by up to 1.9% and shifts atoms by up to 0.03 Å, which is averaged out in the structure that is given."]}, "run_times": {"this_property": ["Our DFT code, r²SCAN single point with Bader charges (10 atoms, 1,024 k-points, spin-polarised): 16 s on 16 vCPUs (AMD EPYC)."]}}